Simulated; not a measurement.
{"formula": "BaIrAs2", "space_group": "Cmcm", "property": "plasma frequency and Fermi velocity", "method": {"name": "r²SCAN", "program": "The DFT code and BoltzTraP2 26.3.1", "known_error": "In our tests on 28 metals, its plasma frequencies missed the measured ones by 13% in the median and were mostly too high, most of all in the magnets Fe and FeSn, at 1.7 and 2.6 times the measured."}, "notes": ["BoltzTraP2 interpolated the bands from 484 irreducible k-points. The sums over the Fermi surface are at 300 K, without spin–orbit coupling. The plasma frequency is Drude's, unscreened. All electrons are taken to have one mean free path λ, which isn't calculated. Correlations that make electrons heavier are left out."], "structure": {"cell": {"a": 4.655, "b": 17.288, "c": 4.567}, "sites": [["Ba", "4c", 0, 0.1032, 0.25], ["Ir", "4c", 0, 0.309, 0.25], ["As", "4c", 0, 0.4506, 0.25], ["As", "4c", 0, 0.751, 0.25]], "relaxed_in": "r²SCAN", "starting_structure": "a calculated one from the Open Quantum Materials Database"}, "values": {"plasma_frequency_eV": 3.66, "rms_fermi_velocity_1e5_m_per_s": 5.81, "resistivity_times_mean_free_path_1e-16_ohm_m2": 22.3, "lowest_plasma_frequency_eV": 2.87, "highest_plasma_frequency_eV": 4.63, "resistivity_times_mean_free_path_along_best_axis_1e-16_ohm_m2": 15.3, "resistivity_times_mean_free_path_along_worst_axis_1e-16_ohm_m2": 32.3}, "ground_state": {"method": "r²SCAN", "program": "dft", "energy_above_hull_meV_per_atom": 46, "magnetic_order": "none"}, "notes_on_the_results": {"notes": ["The plasma frequency is 4.63 eV along a, 3.26 along c and 2.87 along b, with a root mean square of 3.66. On their own k-mesh, these sums have 0.35 states per eV and atom at the Fermi level.", "The resistivity times λ is 15.3 × 10⁻¹⁶ Ω m² along a, 26.2 along c and 32.3 along b, with a harmonic mean of 22.3."]}, "run_times": {"this_property": ["r²SCAN single point with band energies (8 atoms, 280 k-points, bands at 84 k-points): 19 s on 4 vCPUs (AMD EPYC).", "r²SCAN single point with band energies, 4 runs (8 atoms, 280 k-points): from 13 s (bands at 204 k-points) to 26 s (bands at 320 k-points) on 16 vCPUs (AMD EPYC), summing to 77 s.", "BoltzTraP2, band interpolation and Boltzmann transport, 3 runs (8 atoms, 5 bands): from 3 s (84 irreducible k-points) to 4 s (484 irreducible k-points) on 4 vCPUs (AMD EPYC), summing to 10 s.", "Together these used 22 vCPU-minutes."]}}